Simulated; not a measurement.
{"conductor": "Al3Sc (L12)", "boundary": "Σ5 (310)[001] symmetric tilt boundary", "disorientation_deg": 36.9, "guest": "Mo in place of Al", "series": ["The resistance that guests add to the Σ5 (310)[001] symmetric tilt boundary of Al3Sc (L12)", "The resistance that Mo adds to conductors' grain boundaries"], "method": "Landauer transmission at zero bias between two semi-infinite perfect crystals, from plane-wave PAW DFT in our DFT code, in r²SCAN, PBEsol and LAK (the meta-GGA of Lebeda, Aschebrock and Kümmel), all on one structure. The junction's potential comes from a slab of 156 atoms, with about 15 Å or more of each crystal, k-points that span 38 Å or more, a Gaussian smearing of 0.1 eV and no search for lower electronic states. Each crystal's potential comes from a bulk run of its own. The plane waves fade out smoothly around 450 eV in r²SCAN, 300 eV in PBEsol and 570 eV in LAK. The conductance per area, G, is averaged over the electrons' energies at 300 K, with the atoms at rest, and is summed over 623 inequivalent k-points in r²SCAN, which the program refined. With G₁ and G₂ the perfect crystals' ballistic conductances, the specific resistance is 1/G − (1/G₁ + 1/G₂)/2, a formula that takes the arriving electrons' directions to be randomised. 1 fΩ m² is 10⁻¹⁵ Ω m². Those sizes and methods are of the cell with 1.89 guests per nm². The clean boundary has the same cutoffs, in its own repeat.", "structure_found_by": "The clean boundary is flat, ordered and at 0 K. 14,203 trials on interatomic potentials, ranked by the learned potential PET-MAD, proposed its forms, at the crystal's own composition. r²SCAN relaxed the best in a periodic bicrystal, whose boundaries are about 15 Å apart, and this is the lowest that ended soundly, or the simplest that ties with it. It was then set between two perfect crystals at r²SCAN's lattice, which were held at the offset of that bicrystal's grains, and r²SCAN relaxed the 21 Å between them again, in a slab with about 7 Å or more of each. At 0.95 guests per nm², a learned potential proposed the guest's sites, r²SCAN relaxed 8 of them, and the lowest sound one was taken. Each denser cell starts from that site in a smaller repeat, with no new search, so it needn't be the lowest form at its coverage, and whether it would form wasn't calculated. Every cell was relaxed as a bicrystal with guests at one of its two boundaries, whose grains could part and slide, and then between perfect crystals as the clean one was. The guests are an ordered array, and not a random one. The dilute guest had no moment over 0.1 μB, so no cell has spin.", "tests": "On 15 ordered grain boundaries in 11 conductors, 25 Å of each crystal in the slab changed the resistance by at most 0.5%. Relaxing a region about 10 Å thicker around each of those boundaries changed its resistance by at most 2%. As a second code, SIESTA with TBtrans repeated 200 of our smaller ordered boundaries in PBEsol, on the same structures and by the same formula. Of those, 95 had a guest, and 183 were drawn at random. It gave no result on 2 more. Our DFT code's whole resistance differed from SIESTA's by a median 1.3%, and by at most 20%. In seven null tests, in which the guest was the host's own atom in a shaken supercell, the resistance came within 1.5% of the clean boundary's, and our margin for a real change is twice that. Without the refined run, what the guests add in the main method moved by a median 0.2% of the clean boundary's resistance, and by at most 3%, in 51 cells of 19 cases. A null test at copper's coherent twin was then 3.6% off, so without that run the margin is 7% at a boundary that reflects under a tenth.", "lab_check": "We found no usable measurement of what a known amount of an impurity adds to a boundary's resistance. On elemental metals' clean boundaries this method missed its lab check, as in earlier studies, since real polycrystals resisted up to several times as much.", "the_dilute_site": {"about": "In r²SCAN, PBEsol and RPBE, on r²SCAN's structures, scaled to each method's lattice, at a fixed length and at 0 K. A negative energy favours the boundary over the guest's lowest such site in the bulk. In 20 tests, twice the area moved such an energy by about 0.04 eV on average (3 to 6% of the mean size), and by 0.2 eV at most. The lab check above isn't of these energies.", "sort": "in place of Al", "distance_from_the_boundary's_plane_A": 1.05, "segregation_energy_eV": {"r²SCAN": -1.57, "PBEsol": -1.48, "RPBE": -1.38}}, "by_coverage": [{"guests_per_nm2": 0.95, "guests'_spacing_along_their_rows_and_between_those_A": [8.2, 12.9], "doubts": ["Some of these results are doubtful; see the notes after them."], "results": {"r²SCAN": {"specific_resistance_fOhm_m2": 1.9, "conductance_per_fOhm_m2": 0.2752, "perfect_crystal's_ballistic_conductance_per_fOhm_m2": 0.579, "percent_of_channels_reflected": 52.4, "program's_estimate_of_the_k_sum's_error_in_the_conductance_percent": 0.7}, "PBEsol": {"specific_resistance_fOhm_m2": 1.88, "conductance_per_fOhm_m2": 0.278, "perfect_crystal's_ballistic_conductance_per_fOhm_m2": 0.581, "percent_of_channels_reflected": 52.2, "program's_estimate_of_the_k_sum's_error_in_the_conductance_percent": 0.8}, "LAK": {"specific_resistance_fOhm_m2": 1.92, "conductance_per_fOhm_m2": 0.2735, "perfect_crystal's_ballistic_conductance_per_fOhm_m2": 0.577, "percent_of_channels_reflected": 52.6, "program's_estimate_of_the_k_sum's_error_in_the_conductance_percent": 0.7}}, "clean_boundary's_specific_resistance_fOhm_m2": {"r²SCAN": 1.79, "PBEsol": 1.76, "LAK": 1.81}, "added_resistance_fOhm_m2": {"r²SCAN": 0.11, "PBEsol": 0.12, "LAK": 0.11}, "added_as_percent_of_the_clean": {"r²SCAN": 6, "PBEsol": 7, "LAK": 6}, "agreement": "All 3 methods with a value have it raise the resistance, by 6% to 7%.", "in_r²SCAN": {"guest's_neighbours_within_1.25_times_its_shortest_bonds_A": {"Al": [2.56, 2.62, 2.62, 2.67, 2.7, 2.7, 2.7, 2.71], "Sc": [3.09, 3.09]}, "widening_over_the_clean_boundary_A": -0.01, "grains'_slide_from_the_start_A": 0.02, "largest_change_in_a_distance_under_3.5_A_from_the_start_A": 0.01, "guest's_Bader_charge_e": "left out, as the program doubted its basins"}, "notes_on_the_results": {"doubts": ["In r²SCAN and PBEsol and LAK this cell or the clean one lacks the second, refined self-consistent run, so their difference is less sure."]}}, {"guests_per_nm2": 1.89, "guests'_spacing_along_their_rows_and_between_those_A": [4.1, 12.9], "doubts": ["Some of these results are doubtful; see the notes after them."], "results": {"r²SCAN": {"specific_resistance_fOhm_m2": 1.77, "conductance_per_fOhm_m2": 0.2855, "perfect_crystal's_ballistic_conductance_per_fOhm_m2": 0.579, "percent_of_channels_reflected": 50.7, "program's_estimate_of_the_k_sum's_error_in_the_conductance_percent": 0.6}, "PBEsol": {"specific_resistance_fOhm_m2": 1.73, "conductance_per_fOhm_m2": 0.2897, "perfect_crystal's_ballistic_conductance_per_fOhm_m2": 0.581, "percent_of_channels_reflected": 50.1, "program's_estimate_of_the_k_sum's_error_in_the_conductance_percent": 0.6}, "LAK": {"specific_resistance_fOhm_m2": 1.8, "conductance_per_fOhm_m2": 0.283, "perfect_crystal's_ballistic_conductance_per_fOhm_m2": 0.577, "percent_of_channels_reflected": 51.0, "program's_estimate_of_the_k_sum's_error_in_the_conductance_percent": 0.6}}, "clean_boundary's_specific_resistance_fOhm_m2": {"r²SCAN": 1.79, "PBEsol": 1.76, "LAK": 1.81}, "added_resistance_fOhm_m2": {"r²SCAN": -0.02, "PBEsol": -0.03, "LAK": -0.01}, "added_as_percent_of_the_clean": {"r²SCAN": -1, "PBEsol": -2, "LAK": -1}, "agreement": "The change is within our margin of 3% in every method.", "in_r²SCAN": {"guest's_neighbours_within_1.25_times_its_shortest_bonds_A": {"Al": [2.58, 2.64, 2.64, 2.67, 2.71, 2.72, 2.72, 2.74], "Sc": [3.08, 3.08]}, "widening_over_the_clean_boundary_A": 0.0, "grains'_slide_from_the_start_A": 0.02, "largest_change_in_a_distance_under_3.5_A_from_the_start_A": 0.08, "guest's_Bader_charge_e": "left out, as the program doubted its basins"}, "notes_on_the_results": {"doubts": ["In r²SCAN and PBEsol and LAK this cell or the clean one lacks the second, refined self-consistent run, so their difference is less sure."]}}], "the_boundary": {"about": "In r²SCAN, for the clean boundary in the periodic bicrystal. A bond joins unlike atoms within 3.61 Å. An atom is disturbed if its neighbours lie, as a root mean square, over a tenth of the shortest bond from their places in either grain.", "lattice_constants_A": [4.087, 4.087, 4.087], "energy_J_m2": 0.948, "excess_volume_A3_per_A2": 0.36, "repeat's_area_A2": 52.8, "the_boundary's_plane_is": "no mirror or glide plane", "disturbed_atoms_per_nm2": 36.0, "net_bonds_missing_per_nm2": 7.6, "shortest_distances_A": {"bicrystal": {"Al–Al": 2.54, "Al–Sc": 2.85, "Sc–Sc": 3.39}, "bulk": {"Al–Al": 2.89, "Al–Sc": 2.89, "Sc–Sc": 4.09}}}, "structure_at_1.89_guests_per_nm2": {"guest's_place_among_the_atoms_between_counted_from_0": 33, "repeat_in_the_plane_A": [[4.0866, 0.0, 0.0], [0.0, 12.923, 0.0]], "lower_crystal": {"fills_the_heights_below_A": 4.197, "vectors_A": [[4.0866, 0.0, 0.0], [0.0, 12.923, 0.0], [0.0, -3.8769, 1.2923]], "atoms_A": [["Sc", 3.065, 3.499, 4.52], ["Al", 5.108, 1.56, 5.166], ["Al", 5.108, 4.145, 6.458], ["Al", 3.065, 2.206, 7.105]]}, "atoms_between_A": [["Al", 3.065, 9.96, 4.523], ["Sc", 3.065, 3.505, 4.526], ["Al", 1.022, 8.025, 5.175], ["Al", 1.022, 1.564, 5.173], ["Al", 3.065, 6.088, 5.824], ["Sc", 3.065, 12.552, 5.815], ["Al", 1.022, 4.157, 6.471], ["Al", 1.022, 10.607, 6.46], ["Al", 3.065, 2.218, 7.106], ["Sc", 3.065, 8.666, 7.126], ["Al", 1.022, 0.273, 7.744], ["Al", 1.022, 6.734, 7.762], ["Al", 3.065, 11.257, 8.39], ["Sc", 3.065, 4.801, 8.422], ["Al", 1.022, 9.304, 9.059], ["Al", 1.022, 2.858, 9.069], ["Sc", 3.065, 0.912, 9.661], ["Al", 3.065, 7.372, 9.755], ["Al", 1.022, 11.915, 10.359], ["Al", 1.022, 5.479, 10.366], ["Sc", 3.065, 9.961, 10.93], ["Al", 3.065, 3.445, 11.012], ["Al", 1.022, 1.496, 11.661], ["Al", 1.022, 8.077, 11.772], ["Al", 3.065, 12.494, 12.295], ["Sc", 3.065, 6.033, 12.366], ["Al", 1.022, 4.038, 12.683], ["Al", 1.022, 10.65, 12.911], ["Sc", 3.065, 2.232, 13.786], ["Al", 1.022, 0.133, 14.078], ["Sc", 3.065, 8.988, 14.196], ["Al", 1.022, 6.772, 14.202], ["Al", 1.022, 4.214, 15.223], ["Mo", 1.022, 10.798, 15.624], ["Al", 3.065, 12.58, 15.764], ["Al", 3.065, 6.247, 15.764], ["Al", 1.022, 8.255, 16.425], ["Sc", 1.022, 1.623, 16.498], ["Al", 3.065, 3.61, 17.001], ["Al", 3.065, 10.085, 17.137], ["Sc", 1.022, 5.592, 17.752], ["Al", 1.022, 12.046, 17.887], ["Al", 3.065, 7.536, 18.373], ["Al", 3.065, 1.043, 18.436], ["Al", 1.022, 2.996, 19.03], ["Sc", 1.022, 9.447, 19.086], ["Al", 3.065, 4.937, 19.674], ["Al", 3.065, 11.4, 19.763], ["Al", 1.022, 6.876, 20.357], ["Sc", 1.022, 0.421, 20.394], ["Al", 3.065, 2.353, 20.996], ["Al", 3.065, 8.799, 21.027], ["Sc", 1.022, 4.287, 21.629], ["Al", 1.022, 10.742, 21.683], ["Al", 3.065, 12.687, 22.323], ["Al", 3.065, 6.219, 22.293], ["Al", 1.022, 1.709, 22.958], ["Sc", 1.022, 8.153, 22.964], ["Al", 3.065, 3.64, 23.594], ["Al", 3.065, 10.094, 23.615], ["Al", 1.022, 5.564, 24.243], ["Sc", 1.022, 12.038, 24.26], ["Al", 3.065, 7.499, 24.898], ["Al", 3.065, 1.052, 24.9]], "upper_crystal": {"fills_the_heights_above_A": 25.228, "vectors_A": [[-4.0866, 0.0, 0.0], [0.0, -12.923, 0.0], [0.0, 3.8769, 1.2923]], "atoms_A": [["Sc", 1.022, 9.444, 19.089], ["Al", -1.022, 11.382, 19.736], ["Al", -1.022, 8.798, 21.028], ["Al", 1.022, 10.736, 21.674]]}}, "run_times": ["r²SCAN relaxation between two leads, in our DFT code (108 atoms): 12 s on one H200.", "r²SCAN relaxation of a bicrystal and its third vector, in our DFT code, 4 runs (88 to 176 atoms): 22 to 86 s each on 32 vCPUs (AMD EPYC, Intel Xeon).", "r²SCAN relaxation between two leads, in our DFT code, 2 runs (108 to 216 atoms): 89 to 297 s each on 32 vCPUs (Intel Xeon).", "r²SCAN transmission in our DFT code, 2 runs (156 to 312 atoms): 89 to 290 s each on one H100.", "PBEsol transmission in our DFT code (312 atoms): 190 s on one H100.", "LAK transmission in our DFT code, 2 runs (156 to 312 atoms): 126 to 415 s each on one H100.", "PBEsol transmission in our DFT code, 2 runs (156 atoms): 817 to 1,074 s each on 32 vCPUs (AMD EPYC, AMD EPYC 9755).", "r²SCAN transmission in our DFT code (156 atoms): 1,299 s on 32 vCPUs (AMD EPYC).", "LAK transmission in our DFT code (156 atoms): 2,030 s on 32 vCPUs (AMD EPYC)."]}